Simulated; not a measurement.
{"formula": "ZrRh2Zn", "space_group": "P4/mmm", "property": "orbital make-up of the electronic states", "method": {"name": "r²SCAN, with Löwdin's projections of the states", "program": "our DFT code", "known_error": "In our tests on 61 crystals, our DFT code and VASP agreed within 0.05 eV on a centre and 1 point on a share nine times in ten, but another choice of orbitals often changes a share by 10 to 60% of itself, and typically moves a centre by 0.1 eV, or by 0.3 for an early metal's d and 0.7 for a metal's p."}, "notes": ["Our DFT code projects the states on free atoms' orbitals, made orthogonal by Löwdin's method, and our own script averages over energy, so counts and shares are approximate.", "A shell's centre is the mean energy of the middle 80% of its filled states, over all its element's atoms, and its marks are the means around their 10% and 90% points. Its count includes its share of the bonds, so a formally empty shell has one too.", "In our tests against measurement (in arXiv:1505.05245 and arXiv:2007.11150), r²SCAN put the d states of Zn and Cd 1.6 to 3.2 eV too high.", "Energies are from the Fermi level, and states are counted down to −12 eV, or −17 for Zr 4d and Zn 3d. A shell may have gaps between its marks, so its centre is a mean and needn't be a level. Weight in a distant band can pull a mark far out, and the centre too.", "Densities of states are of both spins, and are converged to about 5%, except beside narrow peaks and in dips. Those at the Fermi level are averaged over about 0.1 eV, so beside a steep edge they take in its tail.", "The rest of the states lies in shells that aren't named, such as most elements' outer s, or in no orbital, as between the atoms. Most metals' empty p shells aren't projected on, so their neighbours' counts and shares take in part of that weight."], "values": {"filled_shells": {"Zr 4d": {"electrons_per_atom": 3.0, "centre_eV": -3.55, "lower_mark_eV": -5.8, "upper_mark_eV": -1.2}, "Rh 4d": {"electrons_per_atom": 8.5, "centre_eV": -3.08, "lower_mark_eV": -4.9, "upper_mark_eV": -1.5}, "Zn 3d": {"electrons_per_atom": 9.9, "centre_eV": -7.54, "lower_mark_eV": -7.7, "upper_mark_eV": -7.1}}, "states_at_the_fermi_level_per_eV_per_atom": 0.15, "mean_states_per_eV_per_atom_in_ranges_from_the_fermi_level": {"−1.5 to 0 eV": 0.39, "−0.3 to 0 eV": 0.12, "0 to 0.3 eV": 0.23, "0 to 1.5 eV": 0.68}, "shares_at_the_fermi_level_percent": {"Zr 4d": 37, "Rh 4d": 27, "Zn 3d": 1, "the rest": 36}, "states_at_the_fermi_level_per_eV_per_atom_of_its_element": {"Zr 4d": 0.22, "Rh 4d": 0.079, "Zn 3d": 0.005}}, "structure": {"cell": {"a": 4.203, "c": 3.443}, "sites": [["Zr", "1a", 0, 0, 0], ["Rh", "2e", 0, 0.5, 0.5], ["Zn", "1c", 0.5, 0.5, 0]], "relaxed_in": "r²SCAN", "starting_structure": "a calculated one from the Open Quantum Materials Database"}, "ground_state": {"method": "r²SCAN", "program": "our DFT code", "energy_above_hull_meV_per_atom": 15, "magnetic_order": "none"}, "notes_on_the_results": {"notes": ["Within 1.5 eV of the Fermi level the density of states, per eV and atom and averaged over about 0.1 eV, is highest (1.62) at +1.10 eV. Within 1.5 eV of the Fermi level it is lowest (0.12) at −0.15 eV.", "The remaining notes are on the crystal's structure and ground state.", "The crystal lies 15 meV per atom above another structure of this formula, one from the Materials Project in space group Fm-3m."]}, "run_times": {"this_property": ["Our DFT code, r²SCAN single point with density of states (4 atoms, 810 k-points, 4,864-point k-mesh for the density of states): 26 s on 4 vCPUs (AMD EPYC)."]}}